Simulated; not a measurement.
{"material": "amorphous Ge₃₅Te₃₆Se₂₉", "family": "infrared chalcogenide glasses", "design": {"base": "Ge", "second": "Te", "second_percent": 36, "third": "Se", "third_percent": 29, "fourth": null, "fourth_percent": 0}, "nominal_atomic_percent": {"Ge": 35.0, "Se": 29.0, "Te": 36.0}, "method": "One cell of this glass, which learned potentials quenched from the melt and DFT then relaxed. One cell's values scatter about the glass's. The melts were cooled under a load, which was chosen to bring six trial glasses near their measured densities. So fast a quench leaves more disorder than a real glass has, and the composition may really crystallise or unmix. VASP then calculated the cells in r²SCAN+rVV10 at one k-point, without spin. A cell counts as relaxed if no force is over 0.15 eV/Å. A learned potential proposes how the ions follow a strain or a field, and directions in which it slides are pinned. That can leave one cell's modulus a fifth too high. The moduli are Voigt's averages, an upper bound. Neighbours are counted within 0.4 Å of the sum of their covalent radii but not across four-membered rings, and their means are over the atoms. The mean bond length averages each kind of bond's median. The formation energy is from the elements' crystals and molecules, whose runs had their own cutoff and k-meshes, with no correction. The electrons' responses are plain r²SCAN's. The spectrum is of independent electrons on a finer mesh, with the empty bands raised by HSE06's shift. Tauc's line is fitted where α is 100,000 to 400,000 per cm. The index is at 1550 nm, from that spectrum alone. The index leaves out the defects' absorption, below the Tauc gap or under 0.25 eV in r²SCAN. A nearly gapless cell's index can be a fifth from the others'.", "check_against_measurements": {"summary": "Against measurements on chalcogenide films and glasses, this method's mean error, and its root-mean-square error in a change, were: density 3% low and 4% (32 cases, and 1 with no value); Young's modulus 14% low and 20% (32 cases); index 7% high and 11% (18 cases); dielectric constant κ 4% high and 24% (8 cases, and 2 with no value); Tauc gap 22% low and 29% (27 cases). Over amorphous materials of all sorts, they were 1% high and 2% for 50 bond lengths, and 1% high and 13% for 53 coordination numbers. Between like materials the Tauc gap did no better than predicting no change. There were too few cases to judge dielectric constant κ. No formation energy or thermal conductivity was compared.", "properties": {"density": {"bar": "met", "least_change_taken_as_resolved": "10%"}, "Young's modulus": {"bar": "missed, with an error in a change of 20%, against a bar of 13% and 44% for predicting no change", "least_change_taken_as_resolved": "22%"}, "refractive index": {"bar": "missed, with an error in a change of 11%, against a bar of 3.5% and 22% for predicting no change", "least_change_taken_as_resolved": "13%"}, "mean bond length": {"bar": "missed, with an error in a change of 2.7% among films, against a bar of 2% and 22% for predicting no change", "least_change_taken_as_resolved": "4%"}, "mean coordination number": {"bar": "missed, with an error in a change of 13% (15% among films), against a bar of 10% and 69% for predicting no change", "least_change_taken_as_resolved": "17%"}}, "failed": {"Tauc gap, between like materials": "an error in a change of 29%, against a bar of 9% and 24% for predicting no change"}}, "atoms_in_the_cell": {"Ge": 35, "Se": 29, "Te": 36}, "density_g_per_cm3": 4.853, "youngs_modulus_gpa": 20.116, "mean_coordination": 2.7, "mean_bond_length_angstrom": 2.53, "formation_energy_ev_per_atom": -0.058, "bulk_modulus_gpa": 16.719, "shear_modulus_gpa": 7.74, "failures": [], "structure_from_the_learned_potential": {"cubic_cell_side_angstrom": 14.705, "positions_angstrom": {"Ge": [[2.64, 3.839, 12.871], [11.994, 6.873, 10.81], [1.363, 13.162, 6.027], [13.819, 6.572, 3.129], [9.644, 11.015, 6.551], [4.607, 12.698, 12.482], [9.525, 0.872, 12.45], [11.533, 10.645, 9.744], [8.008, 8.751, 9.081], [8.93, 6.552, 9.734], [7.817, 13.269, 5.225], [4.395, 4.696, 7.223], [11.773, 14.057, 12.229], [5.057, 5.428, 0.619], [2.135, 11.759, 9.583], [4.536, 8.987, 7.313], [4.942, 14.398, 4.915], [6.16, 9.564, 1.559], [9.737, 7.184, 1.497], [12.873, 8.834, 2.479], [7.782, 3.711, 7.736], [11.936, 3.292, 12.485], [0.948, 10.956, 1.954], [1.065, 14.24, 3.587], [1.911, 7.215, 0.32], [12.734, 1.191, 4.898], [0.315, 1.169, 11.403], [5.734, 2.695, 13.471], [5.606, 11.924, 8.922], [11.417, 4.546, 1.307], [4.283, 12.955, 1.329], [14.302, 12.501, 9.512], [1.831, 6.59, 5.968], [10.402, 2.835, 6.131], [5.271, 7.081, 4.222]], "Se": [[12.698, 2.814, 6.673], [3.567, 3.519, 0.361], [6.891, 8.738, 3.779], [3.874, 13.348, 10.3], [0.219, 13.178, 1.53], [5.658, 2.718, 7.256], [11.598, 13.064, 9.892], [0.782, 2.433, 13.375], [12.61, 1.46, 10.982], [9.265, 1.901, 8.033], [2.524, 4.326, 5.827], [7.25, 4.886, 9.713], [3.488, 14.043, 14.055], [7.071, 0.736, 4.591], [11.755, 6.653, 0.221], [8.135, 9.166, 6.763], [5.679, 12.165, 5.08], [12.371, 4.729, 3.471], [10.483, 1.539, 4.132], [4.24, 2.871, 11.444], [6.49, 5.1, 13.52], [9.632, 3.273, 12.055], [5.882, 6.449, 6.491], [3.274, 11.074, 2.477], [4.248, 7.684, 0.671], [4.252, 10.434, 13.041], [0.735, 9.325, 0.115], [3.461, 11.281, 7.565], [14.439, 10.127, 3.825]], "Te": [[8.921, 4.726, 1.859], [5.568, 4.771, 3.092], [3.579, 5.496, 9.599], [12.005, 10.218, 7.238], [3.253, 0.407, 6.677], [1.524, 1.902, 9.309], [9.169, 10.378, 10.678], [12.439, 2.467, 0.204], [9.449, 11.624, 4.033], [0.991, 5.329, 1.835], [10.582, 8.412, 3.689], [10.929, 14.03, 1.109], [5.569, 9.205, 9.889], [8.805, 13.213, 7.634], [13.646, 5.189, 11.927], [7.278, 0.747, 11.068], [2.314, 7.66, 8.357], [3.601, 0.377, 2.737], [7.126, 12.838, 11.901], [8.952, 4.977, 5.807], [13.304, 9.19, 11.003], [9.987, 11.454, 0.361], [14.013, 6.848, 5.751], [14.64, 1.88, 3.26], [2.941, 8.237, 4.307], [2.155, 6.394, 12.463], [0.328, 13.359, 11.975], [14.534, 14.697, 7.85], [8.173, 8.64, 0.014], [8.682, 0.625, 0.263], [9.786, 6.756, 12.162], [11.141, 6.158, 8.435], [12.411, 10.137, 0.186], [12.915, 13.412, 5.569], [6.761, 12.241, 1.224], [2.264, 9.883, 11.468]]}}, "structure_relaxed_by_dft": {"cubic_cell_side_angstrom": 14.774, "positions_angstrom": {"Ge": [[2.526, 3.926, 12.961], [12.002, 7.01, 10.784], [1.874, 13.347, 5.952], [13.872, 6.621, 3.045], [9.663, 11.32, 6.369], [4.785, 12.174, 13.01], [9.58, 0.926, 12.348], [11.434, 10.817, 9.651], [8.069, 9.012, 8.867], [8.991, 6.827, 9.608], [7.934, 13.694, 5.124], [4.302, 4.818, 7.407], [11.881, 14.105, 12.06], [5.162, 4.482, 0.836], [2.363, 11.921, 9.924], [4.519, 9.152, 7.047], [5.036, 0.086, 4.649], [5.893, 9.305, 1.439], [9.728, 7.609, 1.428], [13.083, 8.96, 2.514], [7.717, 3.904, 7.88], [11.964, 3.364, 12.423], [1.091, 10.972, 2.23], [0.494, 14.129, 3.82], [2.326, 7.077, 0.547], [12.651, 1.282, 4.841], [0.272, 1.114, 11.366], [5.282, 1.743, 13.214], [5.736, 11.916, 8.928], [11.177, 4.787, 1.243], [4.103, 12.911, 1.586], [14.521, 12.412, 9.528], [1.745, 6.614, 5.907], [10.325, 2.894, 6.217], [5.206, 6.731, 4.158]], "Se": [[12.627, 2.753, 6.746], [3.132, 3.314, 0.414], [6.896, 8.239, 3.5], [4.335, 13.15, 10.833], [0.201, 13.099, 1.582], [5.606, 2.847, 7.536], [11.831, 13.175, 9.646], [0.656, 2.406, 13.298], [12.655, 1.516, 10.879], [9.185, 2.06, 8.167], [2.449, 4.351, 5.998], [7.246, 5.227, 9.772], [2.933, 12.949, 14.293], [7.19, 1.108, 4.507], [11.655, 6.864, 0.138], [7.96, 9.63, 6.576], [5.745, 12.637, 5.12], [12.242, 4.906, 3.382], [10.393, 1.712, 4.135], [4.117, 3.227, 11.388], [6.798, 3.463, 14.246], [9.664, 3.373, 12.061], [5.737, 6.574, 6.538], [3.223, 11.36, 3.21], [4.797, 6.847, 0.472], [4.588, 9.816, 12.889], [1.242, 9.303, 0.402], [3.517, 11.563, 7.737], [14.544, 10.168, 4.036]], "Te": [[8.713, 5.273, 1.943], [5.372, 4.225, 3.42], [3.417, 5.783, 9.667], [11.865, 10.198, 7.167], [3.25, 0.843, 6.325], [1.938, 1.397, 9.429], [8.993, 10.794, 10.514], [12.557, 2.862, 0.174], [9.452, 11.964, 3.84], [0.972, 5.248, 1.865], [10.719, 8.767, 3.603], [11.759, 14.299, 0.814], [5.579, 9.165, 9.621], [9.042, 13.587, 7.475], [13.621, 5.333, 11.976], [7.127, 0.665, 11.392], [2.269, 7.895, 8.182], [3.755, 0.523, 2.428], [7.039, 13.282, 13.784], [8.91, 5.085, 5.901], [13.254, 9.367, 10.908], [10.737, 11.732, 0.192], [13.99, 6.815, 5.696], [14.596, 1.86, 3.253], [2.94, 8.037, 4.086], [1.958, 6.495, 12.752], [0.127, 13.377, 12.046], [0.155, 14.594, 7.85], [8.175, 9.075, 14.745], [9.261, 0.606, 0.253], [9.754, 7.088, 12.065], [11.192, 6.158, 8.421], [12.984, 10.134, 0.11], [12.967, 13.524, 5.178], [6.604, 12.16, 1.646], [2.371, 9.826, 11.562]]}}, "run_times": ["melt and quench on a learned NEP in LAMMPS, and an anneal on PET-MAD-S 1.6, 6 runs (100 atoms): 683 to 1,253 s each on 4 vCPUs (AMD EPYC, Intel Xeon).", "r²SCAN+rVV10 relaxation in VASP, 6 runs (100 atoms): 348 to 1,415 s each on 16 vCPUs (AMD EPYC, Intel Xeon).", "r²SCAN response to a field in VASP, 3 runs (100 atoms): 1,481 to 2,305 s each on 16 vCPUs (AMD EPYC, Intel Xeon).", "r²SCAN+rVV10 force constants in VASP, 3 runs (100 atoms): 511 to 650 s each on 16 vCPUs (AMD EPYC).", "r²SCAN+rVV10 elastic constants in VASP, 6 runs (100 atoms): 825 to 995 s each on 16 vCPUs (AMD EPYC, Intel Xeon).", "HSE06 levels in VASP, 4 runs (100 atoms): 166 to 226 s each on 16 vCPUs (AMD EPYC, Intel Xeon).", "r²SCAN optical spectrum in VASP, 4 runs (100 atoms): 501 to 666 s each on 16 vCPUs (AMD EPYC, Intel Xeon).", "r²SCAN response to a field in VASP, with no result: 152 s on 16 vCPUs (AMD EPYC)."]}